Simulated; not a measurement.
{"formula": "Ca3V2Si3O12", "space_group": "P-1", "property": "electric field gradients and quadrupole couplings", "method": {"name": "r²SCAN+U (U = 1 eV on V)", "program": "dft", "known_error": "In our tests on 74 crystals, none a known magnet or with a U, 83 quadrupole couplings lay typically 10% from the measured ones, but small ones can be far off, and in four salts with nearly degenerate d orbitals Fe's Mössbauer splittings were mostly 1.6 to 3 times too large."}, "notes": ["The gradients are for atoms at rest. Vzz is the tensor's principal value of largest size. A coupling is the size of eQVzz/h, for the isotope's tabulated quadrupole moment Q (Stone, IAEA, INDC(NDS)-0833, 2021). A site's number counts its element's sites in the structure's order.", "The gradients are those of the magnetic state, whose order, uneven filling of the orbitals or slight distortion can give a site a gradient or an asymmetry that the structure's symmetry forbids. Where it makes a site's atoms differ, the largest is given. An NQR line leaves out the hyperfine field of that order, which would split it.", "The remaining notes are on the crystal's structure and ground state.", "In our tests on oxides, the gap in r²SCAN with a U missed measured ones by 0.5 eV on average, and was about as often too wide as too narrow.", "r²SCAN+U can choose the wrong magnetic order, or give one to a crystal that really has none.", "With a U, an order of the d orbitals can distort a crystal far more than it really does."], "caution": "Some of these results are doubtful; see the notes after them.", "values": {"sites": {"Ca1": {"Vzz_1e21_V_per_m2": -3.39, "asymmetry": 0.29, "isotope": "43Ca", "quadrupole_coupling_size_MHz": 3.35, "highest_NQR_line_MHz": 0.711}, "Ca2": {"Vzz_1e21_V_per_m2": -3.51, "asymmetry": 0.24, "isotope": "43Ca", "quadrupole_coupling_size_MHz": 3.46, "highest_NQR_line_MHz": 0.737}, "Ca3": {"Vzz_1e21_V_per_m2": -3.43, "asymmetry": 0.31, "isotope": "43Ca", "quadrupole_coupling_size_MHz": 3.38, "highest_NQR_line_MHz": 0.718}, "Ca4": {"Vzz_1e21_V_per_m2": -3.29, "asymmetry": 0.34, "isotope": "43Ca", "quadrupole_coupling_size_MHz": 3.25, "highest_NQR_line_MHz": 0.688}, "Ca5": {"Vzz_1e21_V_per_m2": -3.51, "asymmetry": 0.27, "isotope": "43Ca", "quadrupole_coupling_size_MHz": 3.46, "highest_NQR_line_MHz": 0.736}, "Ca6": {"Vzz_1e21_V_per_m2": -3.54, "asymmetry": 0.22, "isotope": "43Ca", "quadrupole_coupling_size_MHz": 3.49, "highest_NQR_line_MHz": 0.744}, "V1": {"Vzz_1e21_V_per_m2": 7.88, "asymmetry": 0.65, "Vzz_axis": "at 49° to its shortest bond (to O)", "isotope": "51V", "quadrupole_coupling_size_MHz": 9.91, "highest_NQR_line_MHz": 2.03}, "V2": {"Vzz_1e21_V_per_m2": 7.59, "asymmetry": 0.81, "Vzz_axis": "at 50° to its shortest bond (to O)", "isotope": "51V", "quadrupole_coupling_size_MHz": 9.55, "highest_NQR_line_MHz": 1.9}, "V3": {"Vzz_1e21_V_per_m2": 7.67, "asymmetry": 0.71, "Vzz_axis": "at 51° to its shortest bond (to O)", "isotope": "51V", "quadrupole_coupling_size_MHz": 9.64, "highest_NQR_line_MHz": 1.95}, "V4": {"Vzz_1e21_V_per_m2": 7.74, "asymmetry": 0.65, "Vzz_axis": "at 48° to its shortest bond (to O)", "isotope": "51V", "quadrupole_coupling_size_MHz": 9.73, "highest_NQR_line_MHz": 1.99}, "V5": {"Vzz_1e21_V_per_m2": 7.79, "asymmetry": 0.72, "Vzz_axis": "at 48° to its shortest bond (to O)", "isotope": "51V", "quadrupole_coupling_size_MHz": 9.8, "highest_NQR_line_MHz": 1.98}, "V6": {"Vzz_1e21_V_per_m2": 7.81, "asymmetry": 0.66, "Vzz_axis": "at 48° to its shortest bond (to O)", "isotope": "51V", "quadrupole_coupling_size_MHz": 9.82, "highest_NQR_line_MHz": 2.01}, "V7": {"Vzz_1e21_V_per_m2": 7.85, "asymmetry": 0.67, "Vzz_axis": "at 48° to its shortest bond (to O)", "isotope": "51V", "quadrupole_coupling_size_MHz": 9.88, "highest_NQR_line_MHz": 2.02}, "V8": {"Vzz_1e21_V_per_m2": 7.88, "asymmetry": 0.66, "Vzz_axis": "at 50° to its shortest bond (to O)", "isotope": "51V", "quadrupole_coupling_size_MHz": 9.91, "highest_NQR_line_MHz": 2.03}, "Si1": {"Vzz_1e21_V_per_m2": -1.45, "asymmetry": 0.08}, "Si2": {"Vzz_1e21_V_per_m2": -1.57, "asymmetry": 0.07}, "Si3": {"Vzz_1e21_V_per_m2": -1.52, "asymmetry": 0.22}, "Si4": {"Vzz_1e21_V_per_m2": -1.52, "asymmetry": 0.37}, "Si5": {"Vzz_1e21_V_per_m2": -1.52, "asymmetry": 0.42}, "Si6": {"Vzz_1e21_V_per_m2": -1.5, "asymmetry": 0.15}, "O1": {"Vzz_1e21_V_per_m2": 6.15, "asymmetry": 0.45, "isotope": "17O", "quadrupole_coupling_size_MHz": 3.81, "highest_NQR_line_MHz": 1.1}, "O2": {"Vzz_1e21_V_per_m2": 6.41, "asymmetry": 0.47, "isotope": "17O", "quadrupole_coupling_size_MHz": 3.97, "highest_NQR_line_MHz": 1.14}, "O3": {"Vzz_1e21_V_per_m2": 6.21, "asymmetry": 0.25, "isotope": "17O", "quadrupole_coupling_size_MHz": 3.84, "highest_NQR_line_MHz": 1.14}, "O4": {"Vzz_1e21_V_per_m2": 6.03, "asymmetry": 0.22, "isotope": "17O", "quadrupole_coupling_size_MHz": 3.73, "highest_NQR_line_MHz": 1.11}, "O5": {"Vzz_1e21_V_per_m2": 6.31, "asymmetry": 0.52, "isotope": "17O", "quadrupole_coupling_size_MHz": 3.9, "highest_NQR_line_MHz": 1.12}, "O6": {"Vzz_1e21_V_per_m2": 6.33, "asymmetry": 0.5, "isotope": "17O", "quadrupole_coupling_size_MHz": 3.92, "highest_NQR_line_MHz": 1.13}, "O7": {"Vzz_1e21_V_per_m2": 6.05, "asymmetry": 0.23, "isotope": "17O", "quadrupole_coupling_size_MHz": 3.74, "highest_NQR_line_MHz": 1.11}, "O8": {"Vzz_1e21_V_per_m2": 6.34, "asymmetry": 0.5, "isotope": "17O", "quadrupole_coupling_size_MHz": 3.92, "highest_NQR_line_MHz": 1.13}, "O9": {"Vzz_1e21_V_per_m2": 6.09, "asymmetry": 0.42, "isotope": "17O", "quadrupole_coupling_size_MHz": 3.77, "highest_NQR_line_MHz": 1.1}, "O10": {"Vzz_1e21_V_per_m2": 6.22, "asymmetry": 0.47, "isotope": "17O", "quadrupole_coupling_size_MHz": 3.85, "highest_NQR_line_MHz": 1.11}, "O11": {"Vzz_1e21_V_per_m2": 6.23, "asymmetry": 0.44, "isotope": "17O", "quadrupole_coupling_size_MHz": 3.86, "highest_NQR_line_MHz": 1.12}, "O12": {"Vzz_1e21_V_per_m2": 6.09, "asymmetry": 0.23, "isotope": "17O", "quadrupole_coupling_size_MHz": 3.77, "highest_NQR_line_MHz": 1.12}, "O13": {"Vzz_1e21_V_per_m2": 6.15, "asymmetry": 0.45, "isotope": "17O", "quadrupole_coupling_size_MHz": 3.81, "highest_NQR_line_MHz": 1.1}, "O14": {"Vzz_1e21_V_per_m2": 6.23, "asymmetry": 0.43, "isotope": "17O", "quadrupole_coupling_size_MHz": 3.85, "highest_NQR_line_MHz": 1.12}, "O15": {"Vzz_1e21_V_per_m2": 6.07, "asymmetry": 0.25, "isotope": "17O", "quadrupole_coupling_size_MHz": 3.76, "highest_NQR_line_MHz": 1.11}, "O16": {"Vzz_1e21_V_per_m2": 6.09, "asymmetry": 0.46, "isotope": "17O", "quadrupole_coupling_size_MHz": 3.77, "highest_NQR_line_MHz": 1.09}, "O17": {"Vzz_1e21_V_per_m2": 6.09, "asymmetry": 0.23, "isotope": "17O", "quadrupole_coupling_size_MHz": 3.77, "highest_NQR_line_MHz": 1.12}, "O18": {"Vzz_1e21_V_per_m2": 6.11, "asymmetry": 0.24, "isotope": "17O", "quadrupole_coupling_size_MHz": 3.78, "highest_NQR_line_MHz": 1.12}, "O19": {"Vzz_1e21_V_per_m2": 6.36, "asymmetry": 0.51, "isotope": "17O", "quadrupole_coupling_size_MHz": 3.94, "highest_NQR_line_MHz": 1.13}, "O20": {"Vzz_1e21_V_per_m2": 6.02, "asymmetry": 0.44, "isotope": "17O", "quadrupole_coupling_size_MHz": 3.72, "highest_NQR_line_MHz": 1.08}, "O21": {"Vzz_1e21_V_per_m2": 6.41, "asymmetry": 0.51, "isotope": "17O", "quadrupole_coupling_size_MHz": 3.97, "highest_NQR_line_MHz": 1.14}, "O22": {"Vzz_1e21_V_per_m2": 6.05, "asymmetry": 0.26, "isotope": "17O", "quadrupole_coupling_size_MHz": 3.74, "highest_NQR_line_MHz": 1.11}, "O23": {"Vzz_1e21_V_per_m2": 6.32, "asymmetry": 0.53, "isotope": "17O", "quadrupole_coupling_size_MHz": 3.92, "highest_NQR_line_MHz": 1.12}, "O24": {"Vzz_1e21_V_per_m2": 6.38, "asymmetry": 0.49, "isotope": "17O", "quadrupole_coupling_size_MHz": 3.95, "highest_NQR_line_MHz": 1.14}}}, "structure": {"cell": {"a": 10.438, "b": 10.456, "c": 10.463, "alpha": 109.35, "beta": 109.55, "gamma": 109.42}, "sites": [["Ca", "2i", 0.1234, 0.2468, 0.3733], ["Ca", "2i", 0.1233, 0.3751, 0.7495], ["Ca", "2i", 0.2504, 0.874, 0.6253], ["Ca", "2i", 0.2517, 0.3761, 0.1258], ["Ca", "2i", 0.3763, 0.1261, 0.2513], ["Ca", "2i", 0.3756, 0.7499, 0.1254], ["V", "1a", 0, 0, 0], ["V", "1b", 0, 0, 0.5], ["V", "1c", 0, 0.5, 0], ["V", "1d", 0.5, 0, 0], ["V", "1e", 0.5, 0.5, 0], ["V", "1f", 0.5, 0, 0.5], ["V", "1g", 0, 0.5, 0.5], ["V", "1h", 0.5, 0.5, 0.5], ["Si", "2i", 0.1247, 0.7499, 0.8754], ["Si", "2i", 0.125, 0.8757, 0.2509], ["Si", "2i", 0.2504, 0.1249, 0.8754], ["Si", "2i", 0.2499, 0.6251, 0.3752], ["Si", "2i", 0.3749, 0.6248, 0.7495], ["Si", "2i", 0.3755, 0.2503, 0.625], ["O", "2i", 0.0085, 0.2028, 0.1152], ["O", "2i", 0.0091, 0.3028, 0.8914], ["O", "2i", 0.0864, 0.7022, 0.6951], ["O", "2i", 0.0877, 0.8851, 0.3941], ["O", "2i", 0.1063, 0.6166, 0.4102], ["O", "2i", 0.1085, 0.9906, 0.697], ["O", "2i", 0.1162, 0.6078, 0.914], ["O", "2i", 0.118, 0.0106, 0.2067], ["O", "2i", 0.1944, 0.4908, 0.6067], ["O", "2i", 0.195, 0.2033, 0.5877], ["O", "2i", 0.2034, 0.5874, 0.1947], ["O", "2i", 0.2035, 0.1161, 0.009], ["O", "2i", 0.2956, 0.4906, 0.3837], ["O", "2i", 0.2974, 0.305, 0.9126], ["O", "2i", 0.305, 0.8925, 0.0084], ["O", "2i", 0.3054, 0.9117, 0.2972], ["O", "2i", 0.383, 0.5864, 0.8921], ["O", "2i", 0.3839, 0.2973, 0.4914], ["O", "2i", 0.3933, 0.8031, 0.5093], ["O", "2i", 0.3945, 0.0886, 0.8856], ["O", "2i", 0.41, 0.8033, 0.7945], ["O", "2i", 0.412, 0.1066, 0.615], ["O", "2i", 0.4904, 0.3836, 0.2943], ["O", "2i", 0.4905, 0.6081, 0.1963]], "relaxed_in": "r²SCAN+U (U = 1 eV on V)", "starting_structure": "a calculated one from the Materials Project"}, "ground_state": {"method": "r²SCAN+U", "program": "dft", "energy_above_hull_meV_per_atom": 0, "magnetic_order": "ferromagnetic", "kind_of_order_is_decided_in_this_method": false}, "notes_on_the_results": {"notes": ["By Löwdin's projections, V1's d orbitals hold 3.20 electrons, and dxy + dx²−y² − (dxz + dyz)/2 − dz² is +0.54, with z along the axis of Vzz; V7's d orbitals hold 3.20 electrons, and dxy + dx²−y² − (dxz + dyz)/2 − dz² is +0.54, with z along the axis of Vzz; V8's d orbitals hold 3.20 electrons, and dxy + dx²−y² − (dxz + dyz)/2 − dz² is +0.55, with z along the axis of Vzz. These counts move charge from anions to cations, so they compare only between sites with like neighbours, and to about 0.03 electron. A positive imbalance makes Vzz more positive, but uneven p orbitals, which aren't counted, often outweigh it.", "Where the asymmetry is near 1, Vzz's sign and axis say little.", "The remaining notes are on the crystal's structure and ground state.", "The crystal's structure is within 0.1 Å of space group Ia-3d.", "The crystal's relaxation began in space group Ia-3d with 80 atoms in the primitive cell, and didn't keep that symmetry.", "The magnetic order is undecided, since the lowest states are too close to rank with confidence.", "The gap depends on the order: in r²SCAN+U and on the same k-points, another state, with opposed spins and no net moment, has a gap that is 0.13 eV wider.", "The electrons with a U may settle in several states, and this is the lowest that a search found in this cell."]}, "run_times": {"this_property": ["r²SCAN+U single point with electric field gradients (80 atoms, 4×4×4 k-mesh, spin-polarised): 8.6 min on 16 vCPUs (AMD EPYC).", "r²SCAN+U single point (80 atoms, 4×4×4 k-mesh, spin-polarised): 5.6 min on 32 vCPUs (AMD EPYC).", "Together these used 5.3 vCPU-hours."]}}